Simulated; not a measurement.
{"property": "how strain changes a hop's barrier", "host": "zircon-type ZrSiO4", "formula": "ZrSiO4", "defect": "an interstitial Au", "symbol": "Au_i", "method": "Plane-wave PAW DFT, in a supercell of 180 sites with one k-point away from Γ, Gaussian smearing of 0.01 eV and no symmetry, at 0 K and without vibrations, dispersion or spin–orbit coupling. The starts are the lowest form and the highest saddle of the lowest path for long-range travel that a search with elastic bands had found in r²SCAN, without strain and with an older build. r²SCAN relaxed the atoms to 0.005 eV/Å without strain, and to 0.01 at each strain of the series. The saddle, to twice those forces, came from a minimum-mode search that tested its curvature and order once but not its ends, and was mostly followed by relaxations across that mode and our own Newton steps along it. HSE06 and PBEsol each moved the atoms again, without strain. Each method has its own lattice and elastic constants, and its cutoff's middle is 570 eV in r²SCAN, 510 eV in HSE06 and 510 eV in PBEsol. Each relaxed cell was searched for lower electronic states. A strained one starts from the unstrained structure and magnetic order, so another form may come lower under strain. Dipoles come from the stress less the perfect supercell's, averaged over the defect's own symmetry. Charged formation energies have Kumagai and Oba's correction, with r²SCAN's static permittivity and its slope in the strain. Their dipoles take the band edge's own slope, in place of the program's estimated offset. A barrier is a plain difference of energies.", "known_error": "This kind missed its check against measurements. The main methods missed five measured migration volumes, all small, by 93% of their mean size on average. Only one was in a host with a gap, germanium, where r²SCAN has the right sign but over twice the size. No saddle's anisotropy was checked. A migration volume can depend on the supercell's size, mostly in oxides and Ge. In r²SCAN a larger supercell changed 13 of 77 migration volumes by over 10% and 0.5 Å³, with a median of 19% among those. Ten of them were among the 32 in oxides, and two among the five in Ge.", "definitions": "Strain and stress are positive in tension. The conventional cell's a lies along x and its b in the plane of x and y, and tensors are listed as xx, yy, zz, yz, xz and xy. The elastic dipole is minus the formation energy's slope in the strain, with the atoms' chemical potentials fixed. The relaxation volume is that energy's slope in the pressure, where 1 Å³ is 6.24 meV/GPa. It's the crystal's change of volume at a fixed number of sites. An atom's listed neighbours are only its nearest, and may leave out bonds that are over about a tenth longer. A charged defect's values depend on where its electrons go, and have the Fermi level tied to the valence band's top unless they name the conduction band. Where a strain splits either edge, dipoles and slopes take its mean. The barrier is the saddle's energy over the lowest form's, which needn't lie beside it, and leaves out the defect's formation. The migration dipole is the saddle's less the mean over the lowest form's orientations, and a positive migration volume means that pressure raises the barrier. Under biaxial strain the crystal is a film on the named plane with a free face, and under uniaxial stress a bar along the named direction with free sides, both by linear elasticity. Slopes are for the printed orientation under each equivalent plane or direction. The series takes at each sign the one that lowers the energy most, as if the defect could turn, and does so for the form and the saddle separately, so it gives the easiest copy of this hop, which needn't be enough for long-range travel. The barrier's slopes hold only while a strain splits the lowest form's orientations by less than kT.", "notes": ["This charge needn't be the stable one at a given Fermi level.", "Without strain, one such path runs only along one line, or any equivalent one, and the search found none as low that spreads further."], "host_crystal": {"space_group": "I4_1/amd", "a_b_c_Å": {"r²SCAN": [6.623, 6.623, 5.988], "HSE06": [6.616, 6.616, 5.966], "PBEsol": [6.616, 6.616, 5.976]}, "volume_per_atom_Å3": {"r²SCAN": 10.94, "HSE06": 10.88, "PBEsol": 10.9}, "bulk_modulus_GPa": {"r²SCAN": 223, "HSE06": 223, "PBEsol": 217}, "elastic_constants_in_r²SCAN_GPa": {"C11": 417, "C12": 66, "C13": 154, "C33": 480, "C44": 110, "C66": 49}, "band_gap_eV": {"r²SCAN": 5.24, "HSE06": 6.49, "PBEsol": 4.7}, "gap_under_pressure_meV_per_GPa": {"r²SCAN": 27.6, "HSE06": 27.5, "PBEsol": 25.8}}, "lowest_form": {"charge": 1, "net_spin_μB": 0, "structure_in_r²SCAN": {"point_group_within_0.1_Å": "2", "in_words": "One Au lies between the sites, with 2 O at 2.03 to 2.04 Å, 2 Si at 2.52 to 2.53 Å and 2 Zr at 2.79 to 2.80 Å. The host's other largest moves are O by 0.37 Å and O by 0.37 Å.", "nearest_atoms_Å": ["Au 0.00 0.00 0.00", "O -0.28 2.00 -0.23", "O -0.28 -2.00 0.23", "Si -1.60 1.77 0.81", "Si -1.60 -1.78 -0.81", "Zr 2.04 1.74 -0.77", "Zr 2.04 -1.75 0.77"]}, "Bader_charges_and_volumes_in_r²SCAN": "Au +0.33 e and 16.6 Å³; the perfect host's O -1.52 e and 13.3 Å³; the perfect host's Si +3.32 e and 2.8 Å³; the perfect host's Zr +2.77 e and 9.6 Å³", "elastic_dipole_eV": {"r²SCAN": [24.5, 18.9, 13.9, 3.1, 0.0, 0.0], "HSE06": [24.6, 19.2, 13.9, 2.9, 0.0, 0.0], "PBEsol": [22.1, 17.0, 13.7, 2.8, 0.0, 0.0]}, "relaxation_volume_Å3": {"r²SCAN": 14.4, "HSE06": 14.6, "PBEsol": 13.5}, "relaxation_volume_with_the_Fermi_level_at_the_conduction_band_Å3": {"r²SCAN": 18.8, "HSE06": 19.0, "PBEsol": 17.7}}, "saddle": {"charge": 1, "net_spin_μB": 0, "structure_in_r²SCAN": {"point_group_within_0.1_Å": "2", "in_words": "One Au lies between the sites, with 4 O at 2.16 to 2.26 Å, 1 Si at 2.54 Å, 1 Zr at 2.66 Å and 2 Zr at 2.90 Å. The host's other largest moves are O by 0.37 Å, O by 0.36 Å, O by 0.34 Å and O by 0.34 Å.", "nearest_atoms_Å": ["Au 0.00 0.00 0.00", "O -2.07 -0.40 -0.48", "O 0.39 2.07 0.49", "O 1.91 -0.52 -1.07", "O 0.51 -1.92 1.07", "Si 1.79 -1.79 0.00", "Zr -1.88 1.88 0.00", "Zr 1.67 1.81 -1.54", "Zr -1.81 -1.68 1.53"]}, "Bader_charges_and_volumes_in_r²SCAN": "Au +0.36 e and 16.1 Å³", "elastic_dipole_eV": {"r²SCAN": [22.1, 22.1, 12.3, 0.4, 0.4, -2.2], "HSE06": [22.1, 22.1, 12.5, 0.3, 0.3, -2.2], "PBEsol": [19.6, 19.6, 12.0, 0.4, 0.4, -2.3]}, "relaxation_volume_Å3": {"r²SCAN": 14.4, "HSE06": 14.5, "PBEsol": 13.3}, "relaxation_volume_with_the_Fermi_level_at_the_conduction_band_Å3": {"r²SCAN": 18.8, "HSE06": 18.9, "PBEsol": 17.4}}, "hop": {"largest_moves_between_its_ends": "Au by (0.2, 0.2, 1.5) Å", "barrier_eV": {"r²SCAN": 0.19, "HSE06": 0.14, "PBEsol": 0.19}, "migration_dipole_eV": {"r²SCAN": [0.4, 0.4, -1.5, 0.4, 0.4, -2.2], "HSE06": [0.2, 0.2, -1.4, 0.3, 0.3, -2.2], "PBEsol": [0.0, 0.0, -1.7, 0.4, 0.4, -2.3]}, "migration_volume_Å3": {"r²SCAN": 0.0, "HSE06": -0.1, "PBEsol": -0.2}, "slopes_of_the_barrier": {"meV_per_%_of_biaxial_strain": {"(0 0 1)": {"r²SCAN": -18, "HSE06": -13, "PBEsol": -11}}, "meV_per_%_of_strain_under_uniaxial_stress": {"[1 0 0], [0 1 0]": {"r²SCAN": -8, "HSE06": -6, "PBEsol": -5}}}, "classical_rates_with_an_assumed_prefactor_of_1e13_per_s": {"at_400_°C": "A method's barrier is under 3 kT, so such a rate doesn't apply."}}, "agreement_of_the_methods": "Each of the defect's volumes and slopes has 3 methods. Of the 6 that aren't close to zero, they agree on every sign, and their range is a median 8% of the largest size.", "series_in_r²SCAN": {"hydrostatic_pressure": {"volume_change_%": [-1.5, 0.0, 1.5], "pressure_GPa": [3.48, 0.0, -3.21], "lowest_form": {"mean_distance_from_Au_to_its_2_nearest_O_Å": [2.031, 2.035, 2.039]}, "saddle": {"mean_distance_from_Au_to_its_4_nearest_O_Å": [2.203, 2.208, 2.214]}, "barrier_eV": [0.184, 0.186, 0.184]}, "biaxial_strain_on_(0 0 1)": {"strain_%": [-2.0, -1.0, 0.0, 1.0, 2.0], "stress_GPa": [-8.51, -4.05, 0.0, 3.64, 6.89], "volume_change_per_unit_strain": 1.36, "lowest_form": {"mean_distance_from_Au_to_its_2_nearest_O_Å": [2.018, 2.026, 2.035, 2.045, 2.058]}, "saddle": {"mean_distance_from_Au_to_its_4_nearest_O_Å": [2.194, 2.2, 2.208, 2.217, 2.228]}, "barrier_eV": [0.207, 0.2, 0.186, 0.165, 0.137]}, "uniaxial_stress_along_[1 0 0]_unless_another_is_named": {"strain_%": [-1.0, 0.0, 1.0], "stress_GPa": [-3.81, 0.0, 3.53], "volume_change_per_unit_strain": 0.65, "lowest_form": {"direction": ["[0 1 0]", null, "[1 0 0]"], "mean_distance_from_Au_to_its_2_nearest_O_Å": [2.026, 2.035, 2.036]}, "saddle": {"mean_distance_from_Au_to_its_4_nearest_O_Å": [2.205, 2.208, 2.213]}, "barrier_eV": [0.22, 0.186, 0.205]}}, "run_times": ["r²SCAN relaxation and search for lower states of the perfect supercell, in the DFT code (180 atoms): 416 s on 8 vCPUs (AMD EPYC).", "r²SCAN relaxation and search for lower states, in the DFT code (181 atoms): 426 s on 8 vCPUs (AMD EPYC 9755).", "r²SCAN relaxations and searches for lower states under strain of the perfect supercell, in the DFT code, 4 runs (180 atoms): 612 to 976 s each on 8 vCPUs (AMD EPYC).", "r²SCAN relaxations and searches for lower states under strain, in the DFT code (181 atoms): 3,013 s on 8 vCPUs (AMD EPYC 9755).", "r²SCAN saddle search and search for lower states, in the DFT code (181 atoms): 1,203 s on 8 vCPUs (AMD EPYC 9755).", "r²SCAN saddle searches and searches for lower states under strain, in the DFT code (181 atoms): 3,103 s on 8 vCPUs (AMD EPYC 9755).", "HSE06 relaxation and search for lower states of the perfect supercell, in the DFT code (180 atoms): 40 s on one H100.", "HSE06 relaxation and search for lower states, in the DFT code (181 atoms): 42 s on one H100.", "HSE06 saddle search and search for lower states, in the DFT code (181 atoms): 36 s on one H100.", "PBEsol relaxation and search for lower states of the perfect supercell, in the DFT code (180 atoms): 130 s on 8 vCPUs (AMD EPYC).", "PBEsol relaxation and search for lower states, in the DFT code (181 atoms): 166 s on 8 vCPUs (AMD EPYC 9755).", "PBEsol saddle search and search for lower states, in the DFT code (181 atoms): 161 s on 8 vCPUs (AMD EPYC 9755)."]}